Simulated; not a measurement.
{"formula": "HfO2", "space_group": "P2_1/c", "property": "point defect", "of": {"defect": "Zr on Hf's site"}, "method": {"name": "r²SCAN supercell at one k-point, searched from several starting structures in PBEsol, relaxed in VASP, given its energies by single points in our DFT code, corrected for its size, and set against HSE06's band edges, with VASP's changes of energy in a larger supercell of 144 atoms", "program": "VASP 6.6.1 for the supercells' structures, with our DFT code for their energies, our DFT code for the band edges and the permittivity, and pydefect 0.10.1 for the correction", "known_error": "This sort of defect wasn't checked systematically, but donors' levels deeper than 0.1 eV were 0.4 eV from measured ones on average, and anion vacancies' 0.6 eV; formation energies were 0.5 eV off for Schottky and Frenkel pairs, nearly all in halides, and a like calculation of neutral oxygen vacancies was 0.8 eV off; those tests had no larger supercell. All those tests but the oxygen vacancies' had VASP's energies for the supercells, and not our DFT code's. The cells weren't relaxed again in our DFT code, which would usually change the energies only slightly."}, "notes": ["Charges from +2 to −2 were calculated, in a supercell of 72 atoms whose images lie 9.5 Å apart. There, at one mean-value k-point, away from Γ, VASP relaxed 45 defect structures with PBEsol, and then, with r²SCAN, the best at each charge that the defect held. A relaxation stops, often at its first step in the second functional, once it is predicted to gain under 4 meV more in the first or 8 meV in the second, and that gain is counted. One that runs out of steps may have up to 50 meV left. The size correction (after Kumagai and Oba) uses a static permittivity of 15 to 20 by axis.", "The remaining notes are on the crystal's structure and ground state.", "The gap in r²SCAN is typically 20 to 30% too narrow, by our tests."], "caution": "Some of these results are doubtful; see the notes after them.", "structure": {"cell": {"a": 5.115, "b": 5.181, "c": 5.296, "beta": 99.48}, "sites": [["Hf", "4e", 0.2238, 0.0419, 0.2918], ["O", "4e", 0.0519, 0.7424, 0.5216], ["O", "4e", 0.4302, 0.1667, 0.6556]], "relaxed_in": "r²SCAN", "starting_structure": "a measured one from the Crystallography Open Database"}, "values": {"host_band_gap_eV": 5.69, "stable_charges": [0, -1, -2], "further_charges_may_be_stable": true, "transition_levels": [{"charges": "0/-1", "above_valence_band_eV": 5.4, "below_conduction_band_eV": 0.29}, {"charges": "-1/-2", "above_valence_band_eV": 5.63, "below_conduction_band_eV": 0.05}], "formation_energy_with_fermi_level_at_valence_band_top_eV": {"0": 0.01, "-1": 5.41, "-2": 11.04}, "formation_energy_with_fermi_level_in_mid_gap_eV": 0.01, "growth_for_these_energies": {"favours_the_defect": "most", "chemical_potentials_from_elements_at_0_K_eV": {"Zr": -0.4, "Hf": -0.57}, "in_equilibrium_with": ["solid ZrO₂ from the Materials Project"]}, "unpaired_electrons": {"0": 0, "-1": 1, "-2": 0}}, "ground_state": {"method": "r²SCAN", "program": "our DFT code", "energy_above_hull_meV_per_atom": 0, "magnetic_order": "none"}, "notes_on_the_results": {"notes": ["Aligned by the mean electrostatic potential, HSE06's valence-band top lies 0.69 eV below r²SCAN's, and its conduction-band bottom 0.45 eV above r²SCAN's, whose gap is 4.55 eV with the supercell's settings. These values leave out spin–orbit coupling, which hardly changes the ground state's gap. Unless it is said below, a deep level stays put while those edges move, so its depth changes by that edge's shift.", "The formation energies and levels are from single points in our DFT code with r²SCAN, at the same k-point, on the structures that VASP relaxed: the perfect cell's and the defect's at charges of +2, 0, −1 and −2, and also as the trapped hole distorts it. The elements' energies are our DFT code's too, as the chemical potentials are. The structures, the spins, the orbitals that decide which states count, the changes in the larger supercell and the relaxation that follows a capture are VASP's. So are r²SCAN's own gap and band edges above, and the energy by which the perfect crystal traps a carrier, which therefore compares only roughly with the energies here.", "With r²SCAN, VASP also relaxed the states that are stable or nearly so in a larger supercell, of 144 atoms whose images lie 12.4 Å apart, and corrected them likewise. That changed their energies by +0.08 eV at +2, +0.02 eV at +1 with the hole trapped, 0.00 eV at 0, −0.03 eV at −1 and −0.06 eV at −2. The results include those changes, while the structures, the relaxation that follows a capture and any other state's energy are the first cell's. Counting from the valence-band top, the first cell alone gave (+2/+1) unsettled at 0.33 eV; (+1/0) at 0.43 eV; (0/−1) at 5.43 eV; (−1/−2) at 5.67 eV. Not all of that is settled.", "The charges' crossing (+2/0) lies 0.34 eV above the valence-band top.", "At a charge of 0, it has 7 O at 2.05 to 2.27 Å, where Hf had 7 O at 2.04 to 2.25 Å. At a charge of −1, with one unpaired electron and 49% of the atoms' spin on one Zr, it has 7 O at 2.10 to 2.28 Å, where Hf had 7 O at 2.04 to 2.25 Å. At a charge of +2, it has 7 O at 2.05 to 2.29 Å, where Hf had 7 O at 2.04 to 2.25 Å, and one O atom has moved 0.9 Å off its site. At a charge of −2, it has 7 O at 2.11 to 2.31 Å, where Hf had 7 O at 2.04 to 2.25 Å. At a charge of +1 the defect has the localised hole. 58% of its orbital is on one O, with 16% in all on two more O nearby. The first O's 3 bonds to Hf, of 2.04 to 2.13 Å, lengthen by between 0.07 and 0.11 Å.", "The following capture's numbers are only for information, and aren't settled, since the energy of one of its two charges isn't. At a charge of +1 the defect can capture an electron from the conduction-band bottom, which frees 5.27 eV. The atoms then move, by 2.5 amu^½ Å in mass-weighted distance, and give 0.83 eV to phonons, so the emission peaks at 4.44 eV. Of that relaxation, 0.26 eV is the correction for the cell's size, mostly for the ions' polarisation beyond it. The motion and its forces are only those within the cell. By the forces that set off that motion, the phonons' mean energy is 49 meV, and so the Huang–Rhys factor is 17. That makes the band 0.47 eV wide at half its height in the cold, and 0.55 eV at 300 K. The two states' parabolas cross 5.9 eV up, which is the classical barrier to capture without light. Any error in HSE06's gap passes into these energies.", "Where Zr has a partly filled d or f shell, its levels are less sure, since r²SCAN misplaces such a shell. That near the conduction-band bottom, and at so high a charge, (−1/−2) may not lie in the gap at all, given the error of the correction for the cell's size.", "A hole traps itself beside it by 0.39 eV, and in the perfect crystal by 0.40 eV, both by VASP, so the defect hardly binds it, and the energy and levels at a charge of +1 aren't counted. Whether a charge more positive than 0 is stable isn't known, since that turns on an energy that this method can't give.", "These numbers aren't settled, and are only for information. With the Fermi level at the valence-band top, the formation energy came out at −0.67 eV at a charge of +2 and −0.40 eV at +1. A localised carrier's energy is from an orbital of the distorted cell without it, and moves with its band edge from r²SCAN to HSE06. Counted from the valence-band top, the runs put the level (+2/+1) at 0.27 eV and the level (+1/0) at 0.41 eV.", "O₂ is taken as no richer than at 1000 K and 1 bar, and all else is at 0 K. With the Fermi level less than 0.28 eV below the conduction-band bottom its energy is below zero, so it would form until it had pushed the Fermi level back.", "The level (0/−1) lies inside r²SCAN's own conduction band, and would leave the gap if it moved with that edge to HSE06's. The level (−1/−2) lies inside r²SCAN's own conduction band, and would leave the gap if it moved with that edge to HSE06's. The charge −1 is stable by only 0.12 eV, which is within this method's error, so it may not be stable at all. An electron that might trap itself beside it wasn't sought. This Zr has no valence electron left to give once the defect's charge is 0, so at +2 the further holes are on the host's atoms, some of which may have formed a new bond. Only the nearest neighbours are listed, so longer bonds may be left out. HSE06 often makes so wide a gap too narrow, by a few tenths of an eV or, in the widest, by over 2 eV, so levels may lie further from one edge or both than is given, and one just inside the true gap may be missed. The edges' error also passes into the formation energies of charged states, and of those with a shallow or localised carrier."]}, "run_times": {"this_property": ["Our DFT code, r²SCAN single point, 7 runs: from 15 s (12 atoms, 72 k-points) to 87 s (72 atoms, 1 k-point, spin-polarised, charged cell) on 4 vCPUs (Intel Xeon), summing to 5.3 min.", "Our DFT code, HSE06 single point with band energies (12 atoms, 40 k-points, bands at 5 k-points): 63 s on 16 vCPUs (Intel Xeon).", "Our DFT code, r²SCAN single point with band energies, 2 runs (12 atoms, 126 k-points): 9 s (bands at 16 k-points) and 15 s (bands at 4 k-points) on 4 vCPUs (Intel Xeon).", "Our DFT code, r²SCAN DFPT Γ-point phonons, permittivity and Born charges with their ground state (12 atoms, 72 k-points, further k-points of its own for the field's response): 29 s on 16 vCPUs (Intel Xeon).", "pydefect, finite-size charge corrections, 58 runs: 2 to 6 s each on 4 vCPUs, summing to 2.1 min.", "Its runs, timed or not, include those on the perfect crystal, and any on an element, but not those behind its hull of competing phases."]}}